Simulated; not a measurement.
{"formula": "RbAgBiBr6", "space_group": "C2", "property": "electric field gradients and quadrupole couplings", "method": {"name": "r²SCAN+rVV10", "program": "dft", "known_error": "In our tests on 74 crystals, none a known magnet or with a U, 83 quadrupole couplings lay typically 10% from the measured ones, but small ones can be far off, and in four salts with nearly degenerate d orbitals Fe's Mössbauer splittings were mostly 1.6 to 3 times too large."}, "notes": ["The gradients are for atoms at rest. Vzz is the tensor's principal value of largest size. A coupling is the size of eQVzz/h, for the isotope's tabulated quadrupole moment Q (Stone, IAEA, INDC(NDS)-0833, 2021, and for Bi arXiv:2503.19488). A site's number counts its element's sites in the structure's order. The gradients are calculated with harder PAW data than usual, which can change the gradients at elements other than Bi by about a tenth.", "Spin–orbit coupling is left out, which can move the gradients at and beside Bi. In our tests it moved some heavy elements' by next to nothing, and Bi's in Bi₂Se₃ by over half.", "The gradients are those of the magnetic state, whose order, uneven filling of the orbitals or slight distortion can give a site a gradient or an asymmetry that the structure's symmetry forbids. Where it makes a site's atoms differ, the largest is given. An NQR line leaves out the hyperfine field of that order, which would split it.", "The remaining notes are on the crystal's structure and ground state.", "Without a U, the gap in r²SCAN+rVV10 of a compound with moments on an open d shell can be several times too narrow.", "r²SCAN+rVV10 can choose the wrong magnetic order, or give one to a crystal that really has none."], "caution": "Some of these results are doubtful; see the notes after them.", "structure": {"cell": {"a": 7.575, "b": 12.142, "c": 7.152, "beta": 94.93}, "sites": [["Rb", "2a", 0, 0, 0], ["Ag", "2b", 0, 0.3201, 0.5], ["Bi", "2b", 0, 0.6626, 0.5], ["Br", "4c", 0.113, 0.4717, 0.7387], ["Br", "4c", 0.1874, 0.7994, 0.755], ["Br", "4c", 0.184, 0.1715, 0.7003]], "relaxed_in": "r²SCAN+rVV10", "starting_structure": "a calculated one from the Alexandria database"}, "values": {"sites": {"Rb": {"Vzz_1e21_V_per_m2": -0.62, "asymmetry": 0.57, "isotope": "87Rb", "quadrupole_coupling_size_MHz": 1.99, "highest_NQR_line_MHz": 1.05}, "Ag": {"Vzz_1e21_V_per_m2": -5.48, "asymmetry": 0.06}, "Bi": {"Vzz_1e21_V_per_m2": 14.9, "asymmetry": 0.5, "Vzz_axis": "towards a neighbouring Br", "isotope": "209Bi", "quadrupole_coupling_size_MHz": 152, "highest_NQR_line_MHz": 24.9}, "Br1": {"Vzz_1e21_V_per_m2": 24.2, "asymmetry": 0.97, "isotope": "79Br", "quadrupole_coupling_size_MHz": 181, "highest_NQR_line_MHz": 104}, "Br2": {"Vzz_1e21_V_per_m2": 24.6, "asymmetry": 0.17, "isotope": "79Br", "quadrupole_coupling_size_MHz": 184, "highest_NQR_line_MHz": 92.3}, "Br3": {"Vzz_1e21_V_per_m2": -27.5, "asymmetry": 0.67, "isotope": "79Br", "quadrupole_coupling_size_MHz": 205, "highest_NQR_line_MHz": 110}}}, "ground_state": {"method": "r²SCAN+rVV10", "program": "dft", "energy_above_hull_meV_per_atom": 61, "magnetic_order": "antiferromagnetic"}, "notes_on_the_results": {"notes": ["By Löwdin's projections, Bi's p orbital along the axis of Vzz holds 0.64 electrons, and the two across it 0.68 each on average. These counts move charge from anions to cations, so they compare only between sites with like neighbours, and to about 0.03 electron. In our tests an imbalance of under 0.2 electron followed the gradient poorly.", "Where the asymmetry is near 1, Vzz's sign and axis say little."]}, "run_times": {"this_property": ["r²SCAN+rVV10 single point with electric field gradients (18 atoms, 75 k-points, spin-polarised, 800 eV cutoff): 3.2 min on 16 vCPUs (Intel Xeon).", "r²SCAN+rVV10 single point (18 atoms, 75 k-points, spin-polarised): 82 s on 16 vCPUs (Intel Xeon).", "Together these used 73 vCPU-minutes."]}}